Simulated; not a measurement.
{"formula": "Sr3NiRhO6", "space_group": "R-3c", "property": "surface energy and work function", "of": {"face": "(1 1 -2 0)", "termination": "2 Sr, with 2 O at 0.22 Å beneath it as cut"}, "method": {"name": "r²SCAN on a slab", "program": "dft", "known_error": "In our r²SCAN tests on four faces of Fe and Ni, work functions were 0.25 to 1.0 eV too low, and Fe's mean surface energy matched measurement; other magnets' are untested."}, "notes": ["The slab was started in the crystal's magnetic order, and no other was tried at the face.", "The surface stress is rough: in our test on one face of a metal, it went from 0.8 to 1.9 N/m with the mesh and the thickness.", "The moments are sizes, for each element's outermost atoms, however deep those lie. Each is within a sphere whose radius is about 0.4 of its atom's shortest bond, so a change in that bond at the face changes the value by that alone.", "The cut breaks 26.2 Sr–O (2.48 to 2.73 Å) bonds per nm², for the two new faces together.", "The slab's atoms weren't shaken in DFT, so any distortion that orders the orbitals at the face may have been missed. In our tests with a U on six faces whose ions have a choice of orbitals, shaking lowered two surface energies, by 12 and 23%.", "The slab is bare and stoichiometric. A learned potential (PET-OMat) chose its cut and starting positions, from which r²SCAN relaxed it. A reconstruction may have been missed, and no other thickness was tried.", "The remaining notes are on the crystal's structure and ground state.", "Without a U, r²SCAN can turn an insulating oxide or halide with moments into a metal.", "r²SCAN can give a metal moments that are too large, or that the real one lacks, and can choose the wrong order."], "caution": "Some of these results are doubtful; see the notes after them.", "values": {"surface_energy_J_per_m2": 1.05, "work_function_eV": 2.41, "tensile_surface_stress_averaged_over_directions_N_per_m": 1.5, "outer_atoms_move_out_from_slab_middle_A": {"Sr": -0.15}, "moment_within_spheres_of_topmost_atoms_μB": {"Ni": 1.5, "Rh": 0.42}, "their_moment_within_spheres_in_the_crystal_μB": {"Ni": 1.52, "Rh": 0.42}}, "structure": {"cell": {"a": 9.572, "c": 11.031}, "sites": [["Sr", "18e", 0.3664, 0, 0.25], ["Ni", "6a", 0, 0, 0.25], ["Rh", "6b", 0, 0, 0], ["O", "36f", 0.0257, 0.1732, 0.385]], "relaxed_in": "r²SCAN", "starting_structure": "a calculated one from the Materials Project", "slab": {"atoms": 66, "thickness_A": 14.4, "surface_cell": {"a": 6.64, "b": 9.2, "gamma": 93.3}}}, "ground_state": {"method": "r²SCAN", "program": "dft", "energy_above_hull_meV_per_atom": 0, "magnetic_order": "ferrimagnetic", "kind_of_order_is_decided_in_this_method": false}, "notes_on_the_results": {"notes": ["In r²SCAN+U (U = 2.4 eV on Ni) the crystal has a gap of 0.07 eV. Here it's relaxed and cut without the U, which our slabs keep only for closed shells, or for magnets with a clear gap. The slab's d or f electrons may still have settled in other orbitals than the crystal's, which isn't checked directly.", "The remaining notes are on the crystal's structure and ground state.", "The magnetic order is undecided, since the lowest states are too close to rank with confidence.", "The ground state's Fermi level lies about 0.3 eV below a gap of about 1.5 eV, with 2 holes between them for every 22 atoms.", "The ground state leaves out spin–orbit coupling, which is strong on Rh, and can change or remove the moments, and with them the order and any gap."]}, "run_times": {"this_property": ["The learned potential PET-OMat, first guess at the structure, which DFT may not use (22 atoms): 9 s on 4 vCPUs (AMD EPYC).", "The learned potential PET-OMat, screening and relaxations of candidate slabs, 4 runs: from 1.8 min (at most 96 atoms, 1 face) to 6.4 min (at most 96 atoms, 10 faces) on 16 vCPUs (AMD EPYC), summing to 15 min.", "r²SCAN relaxation in a fixed cell, 3 runs (spin-polarised, cell with vacuum): from 3.5 min (66 atoms, 24 k-points, 5 steps) to 5.8 min (66 atoms, 24 k-points, 7 steps) on 16 vCPUs (AMD EPYC), summing to 15 min.", "r²SCAN single point, 6 runs (spin-polarised): from 1.8 min (22 atoms, 810 k-points) to 6.7 min (44 atoms, 81 k-points, cell with vacuum) on 16 vCPUs (AMD EPYC), summing to 24 min.", "Together these used 14 vCPU-hours.", "These runs were for 3 cuts of its faces together."]}}